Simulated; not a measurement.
{"formula": "CeCoSb2", "space_group": "P4/nmm", "property": "orbital make-up of the electronic states", "method": {"name": "r²SCAN, with Löwdin's projections of the states", "program": "our DFT code", "known_error": "In our tests on 61 crystals, our DFT code and VASP agreed within 0.05 eV on a centre and 1 point on a share nine times in ten, but another choice of orbitals often changes a share by 10 to 60% of itself, and typically moves a centre by 0.1 eV, or by 0.3 for an early metal's d and 0.7 for a metal's p."}, "notes": ["Our DFT code projects the states on free atoms' orbitals, made orthogonal by Löwdin's method, and our own script averages over energy, so counts and shares are approximate.", "A shell's centre is the mean energy of the middle 80% of its filled states, over all its element's atoms, and its marks are the means around their 10% and 90% points. Its count includes its share of the bonds, so a formally empty shell has one too.", "Energies are from the Fermi level, and states are counted down to −12 eV, or −17 for Ce 5d, Sb 5s and Sb 5p. A shell may have gaps between its marks, so its centre is a mean and needn't be a level. Weight in a distant band can pull a mark far out, and the centre too.", "Densities of states are of both spins, and are converged to about 5%, except beside narrow peaks and in dips. Those at the Fermi level are averaged over about 0.1 eV, so beside a steep edge they take in its tail.", "The rest of the states lies in shells that aren't named, such as most elements' outer s, or in no orbital, as between the atoms. Most metals' empty p shells aren't projected on, so their neighbours' counts and shares take in part of that weight.", "The d shell of Ce is wide enough to take in part of the neighbours' states, so its weight in the filled states and at the Fermi level can be too high.", "These states are calculated without spin–orbit coupling, which would split Ce 4f and Sb 5p.", "The remaining notes are on the crystal's structure and ground state.", "r²SCAN leaves the 4f electron of trivalent Ce at the Fermi level, which can make an insulator a metal. A partly filled 4f shell has several states in r²SCAN, and a calculation can end in one that is up to 0.1 eV per atom above the lowest. r²SCAN puts the magnetic metals Cr, Fe and Co too low in energy beside many of their compounds, so one that has been made can seem unstable, most of all where that element is among its competing phases.", "r²SCAN can give a metal moments that are too large, or that the real one lacks, and can choose the wrong order."], "caution": "The crystal's structure or ground state is in some doubt; see the notes after the results.", "values": {"filled_shells": {"Ce 5d": {"electrons_per_atom": 2.4, "centre_eV": -2.67, "lower_mark_eV": null, "upper_mark_eV": -0.5}, "Ce 4f": {"electrons_per_atom": 1.2, "centre_eV": -0.44, "lower_mark_eV": -1.8, "upper_mark_eV": 0.0}, "Co 3d": {"electrons_per_atom": 7.9, "centre_eV": -1.88, "lower_mark_eV": -3.6, "upper_mark_eV": -0.6}, "Sb 5s": {"electrons_per_atom": 1.6, "centre_eV": -9.54, "lower_mark_eV": -10.9, "upper_mark_eV": -5.4}, "Sb 5p": {"electrons_per_atom": 3.4, "centre_eV": -3.01, "lower_mark_eV": -5.4, "upper_mark_eV": -1.0}}, "states_at_the_fermi_level_per_eV_per_atom": 1.11, "mean_states_per_eV_per_atom_in_ranges_from_the_fermi_level": {"−1.5 to 0 eV": 1.09, "−0.3 to 0 eV": 0.98, "0 to 0.3 eV": 0.77, "0 to 1.5 eV": 2.24}, "shares_at_the_fermi_level_percent": {"Ce 4f": 54, "Co 3d": 19, "Sb 5p": 14, "Ce 5d": 9, "Sb 5s": 1, "the rest": 3}, "states_at_the_fermi_level_per_eV_per_atom_of_its_element": {"Ce 5d": 0.4, "Ce 4f": 2.39, "Co 3d": 0.85, "Sb 5s": 0.026, "Sb 5p": 0.3}}, "structure": {"origin_choice": 2, "cell": {"a": 4.391, "c": 9.708}, "sites": [["Ce", "2c", 0.25, 0.25, 0.2362], ["Co", "2a", 0.75, 0.25, 0], ["Sb", "2b", 0.75, 0.25, 0.5], ["Sb", "2c", 0.25, 0.25, 0.8653]], "relaxed_in": "r²SCAN", "starting_structure": "a calculated one from the Materials Project"}, "ground_state": {"method": "r²SCAN", "program": "our DFT code", "energy_above_hull_meV_per_atom": 65, "magnetic_order": "ferrimagnetic", "kind_of_order_is_decided_in_this_method": false}, "notes_on_the_results": {"notes": ["Part of Ce 5d lies far down, among the s bands, which pull its lower mark down to −8.1 eV, so that isn't given as a value.", "Within 1.5 eV of the Fermi level the density of states, per eV and atom and averaged over about 0.1 eV, is highest (5.63) at +1.35 eV. Within 1.5 eV of the Fermi level it is lowest (0.68) at +0.15 eV.", "The remaining notes are on the crystal's structure and ground state.", "The magnetic order is undecided, since the lowest states are too close to rank with confidence."]}, "run_times": {"this_property": ["Our DFT code, r²SCAN single point with density of states (8 atoms, 256 k-points, 1,575-point k-mesh for the density of states, spin-polarised): 41 s on 16 vCPUs (AMD EPYC)."]}}